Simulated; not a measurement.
{"formula": "CsLaTe2", "space_group": "P6_3/mmc", "property": "band gap", "method": {"name": "HSE06, without phonons or spin–orbit coupling, but for the values that name the coupling", "program": "dft", "known_error": "In our tests on 150 semiconductors to which it gave 1 to 4 eV, HSE06 missed the measured gap by 0.3 eV on average, and was up to about 1 eV too narrow in ionic ones."}, "notes": ["The change that spin–orbit coupling makes to the gap is from HSE06 made self-consistent with it.", "In our tests on 16 gaps under 4 eV, HSE06 with the coupling was 0.2 eV narrower than measured on average, and it can be 1 eV narrower in an ionic crystal."], "structure": {"cell": {"a": 4.722, "c": 17.712}, "sites": [["Cs", "2c", "1/3", "2/3", 0.25], ["La", "2a", 0, 0, 0], ["Te", "4f", "1/3", "2/3", 0.5995]], "relaxed_in": "r²SCAN+rVV10", "starting_structure": "a calculated one from the Alexandria database"}, "values": {"band_gap_eV": 2.26, "gap_type": "indirect", "valence_top_at": "Γ", "conduction_bottom_at": "M", "least_direct_gap_eV": 2.73, "least_direct_gap_at": "M", "band_gap_with_spin_orbit_eV": 1.97, "least_direct_gap_with_spin_orbit_eV": 2.49}, "ground_state": {"method": "r²SCAN+rVV10", "program": "dft", "energy_above_hull_meV_per_atom": 0, "band_gap_eV": 1.95, "band_gap_with_spin_orbit_eV": 1.7, "magnetic_order": "none"}, "run_times": {"this_property": ["HSE06 single point with band energies (8 atoms, 50 k-points, bands at 2 k-points): 25 s on 16 vCPUs (Intel Xeon).", "HSE06 single point (8 atoms, 16 k-points): 4 s on 16 vCPUs (AMD EPYC).", "HSE06+SOC single point (8 atoms, 16 k-points): 53 s on 16 vCPUs (Intel Xeon).", "Together these used 22 vCPU-minutes."]}}